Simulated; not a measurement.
{"formula": "KSiH3", "space_group": "Pnma", "property": "orbital make-up of the electronic states", "method": {"name": "r²SCAN, with Löwdin's projections of the states", "program": "our DFT code", "known_error": "In our tests on 61 crystals, our DFT code and VASP agreed within 0.05 eV on a centre and 1 point on a share nine times in ten, but another choice of orbitals often changes a share by 10 to 60% of itself, and typically moves a centre by 0.1 eV, or by 0.3 for an early metal's d and 0.7 for a metal's p."}, "notes": ["Our DFT code projects the states on free atoms' orbitals, made orthogonal by Löwdin's method, and our own script averages over energy, so counts and shares are approximate.", "A shell's centre is the mean energy of the middle 80% of its filled states, over all its element's atoms, and its marks are the means around their 10% and 90% points. Its count includes its share of the bonds, so a formally empty shell has one too.", "Energies are from the valence-band top, and states are counted down to −12 eV, or −17 for K 3p and Si 3p. A shell may have gaps between its marks, so its centre is a mean and needn't be a level. Weight in a distant band can pull a mark far out, and the centre too.", "The shares of the highest filled and the lowest empty state are means over any states that are degenerate with them. Those within 0.3 eV can differ, since a flatter band nearby can outweigh that state.", "The rest of the states lies in shells that aren't named, such as most elements' outer s, or in no orbital, as between the atoms. Most metals' empty p shells aren't projected on, so their neighbours' counts and shares take in part of that weight.", "The remaining notes are on the crystal's structure and ground state.", "The gap in r²SCAN is typically 20 to 30% too narrow, by our tests."], "structure": {"cell": {"a": 8.761, "b": 5.343, "c": 6.832}, "sites": [["K", "4c", 0.188, 0.25, 0.1529], ["Si", "4c", 0.0463, 0.25, 0.6533], ["H", "4c", 0.3745, 0.25, 0.8051], ["H", "8d", 0.0794, 0.0408, 0.8033]], "relaxed_in": "r²SCAN", "starting_structure": "a measured one from the Crystallography Open Database"}, "values": {"filled_shells": {"K 3p": {"electrons_per_atom": 6.0, "centre_eV": -13.88, "lower_mark_eV": -13.9, "upper_mark_eV": -13.8}, "Si 3p": {"electrons_per_atom": 2.9, "centre_eV": -2.58, "lower_mark_eV": -4.6, "upper_mark_eV": -0.4}, "H 1s": {"electrons_per_atom": 1.2, "centre_eV": -4.65, "lower_mark_eV": -8.7, "upper_mark_eV": -2.5}}, "shares_within_0.3_eV_of_the_valence_band_top_percent": {"Si 3p": 57, "H 1s": 11, "the rest": 32}, "shares_within_0.3_eV_of_the_conduction_band_bottom_percent": {"Si 3p": 47, "H 1s": 26, "the rest": 27}, "shares_of_the_highest_filled_state_percent": {"Si 3p": 59, "H 1s": 8, "the rest": 33}, "shares_of_the_lowest_empty_state_percent": {"Si 3p": 50, "H 1s": 31, "the rest": 19}}, "ground_state": {"method": "r²SCAN", "program": "our DFT code", "energy_above_hull_meV_per_atom": 40, "magnetic_order": "none"}, "notes_on_the_results": {"notes": ["The highest energy at which K 3p holds most of the states is −13.78 eV, and the next band begins 4.50 eV above that."]}, "run_times": {"this_property": ["Our DFT code, r²SCAN single point with density of states (20 atoms, 60 k-points, 616-point k-mesh for the density of states): 12 s on 16 vCPUs (AMD EPYC)."]}}